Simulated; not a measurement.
{"formula": "Ni5Al", "space_group": "P-62m", "property": "optical response and colour of a metal", "method": {"name": "r²SCAN", "program": "dft", "known_error": "In our tests on 21 metals, its reflectance near 633 nm missed the measured one by 4 percentage points in the median, but by 19 to 28 in copper, TiN and AuAl₂, and in an earlier test by 38 in VN."}, "notes": ["The spectrum is that of independent particles, without local fields or spin–orbit coupling. The free electrons' damping isn't calculated, but taken as 0.1 eV. The transitions between bands are smeared by 0.1 eV, and their lifetimes, which would smooth peaks and dips, are left out.", "A reflectance is a flat surface's at normal incidence, and the colour is that of its mirror reflection in daylight. They and ε are means over polarisations. The film is free-standing and has that mean ε, and the sunlight is AM1.5G. The sphere is far smaller than the wavelength, and a value for a range is a mean over photon energy.", "These are the figures of the magnetic order that is given, and can change much with that order. The plasma energy and colour can be far off if the moments are false.", "The lowest plasmon is taken as the first energy at which ε₁ rises through zero with an ε₂ under 2, or under 5 if that zero is sharp. The strongest peak of energy loss can lie far higher. Over 8 eV ε₁ often grazes zero, so the plasmon can be many eV wide, and another zero could have counted. Its energy hasn't been tested against measurement.", "The remaining notes are on the crystal's structure and ground state.", "r²SCAN can give a metal moments that are too large, or that the real one lacks, and can choose the wrong order."], "caution": "The crystal's structure or ground state is in some doubt; see the notes after the results.", "structure": {"cell": {"a": 4.313, "c": 4.034}, "sites": [["Ni", "2c", "1/3", "2/3", 0], ["Ni", "3g", 0.3427, 0, 0.5], ["Al", "1a", 0, 0, 0]], "relaxed_in": "r²SCAN", "starting_structure": "a calculated one from the Alexandria database"}, "values": {"unscreened_plasma_energy_of_free_electrons_eV": 5.05, "least_unscreened_plasma_energy_over_polarisations_eV": 4.96, "polarisation_of_plasmon_and_onset": "none, as they are those of the mean ε", "lowest_plasmon_eV": 14.73, "interband_onset_eV": null, "reflectance_percent": {"450 nm": 56, "550 nm": 64, "633 nm": 66, "650 nm": 67}, "permittivity_at_633_nm": {"ε1": -11, "ε2": 19}, "interband_ε2": {"0.5 eV": 71, "0.75 eV": 48, "1 eV": 42, "1.25 eV": 32, "1.5 eV": 27, "2 eV": 19, "3 eV": 11, "5 eV": 7.1}, "plasmonic_quality_−ε1/ε2_at_633_nm": 0.56, "colour_CIELAB": {"L*": 84, "a*": 0, "b*": 7, "C*": 7}, "sunlight_absorbed_by_an_opaque_piece_percent": 32, "daylight_through_a_10_nm_film_percent": 26, "width_of_hyperbolic_range_eV": 0.0, "absorption_of_a_small_sphere_in_water_um2_per_um3": {"400 to 700 nm": 19, "700 to 1350 nm": 4.0}, "mean_interband_ε2_from_800_to_2500_nm": 41}, "ground_state": {"method": "r²SCAN", "program": "dft", "energy_above_hull_meV_per_atom": 57, "magnetic_order": "ferromagnetic"}, "notes_on_the_results": {"notes": ["The free electrons' plasma energy is 5.05 eV (5.1 across c and 5.0 along c). The mean ε₁ first rises through zero at 4.43 eV, but with an ε₂ of 5.0 that is too damped to count as a plasmon. With such a loss a zero counts only if its width is under a fifth of its energy, and this one's width is 1.67 eV. The lowest zero that is sharp, or has little loss, is the plasmon at 14.73 eV.", "Up to 8 eV, the mean ε₂ of the transitions between bands has a local peak of 7.9 at 5.4 eV. It is already over 1 at 0.3 eV, the lowest energy that is looked at, so no onset is given. A clear window, in which it stays under 1 just above the plasmon, is looked for only where the plasmon lies under 5 eV.", "At 633 nm, depending on the polarisation, it reflects 65% across c and 69% along c, a contrast of 4 points.", "Between 0.5 and 5 eV, a small sphere of it in water absorbs with its most prominent peak at 4.15 eV, where its cross-section for each volume is 71 μm² per μm³ and ε is −1.7 + 5.5i for the polarisation that absorbs most. The sphere's plasmon needs ε₁ near −3.5 and a small ε₂.", "From 5.45 eV to 5.80 eV, ε₁ is negative for one polarisation and positive for another, and that is the widest of several such stretches. But to count as hyperbolic it has to be larger in size than ε₂ in both, and no such range is 0.05 eV wide. Within that stretch it comes nearest at 5.56 eV, where ε is −0.92 + 8.2i across c and 0.08 + 7.1i along c.", "The remaining notes are on the crystal's structure and ground state.", "Another structure of this formula, one from Alexandria in space group Cmmm, lies 40 meV per atom below the crystal."]}, "run_times": {"this_property": ["r²SCAN single point with independent-particle optics (6 atoms, 12×12×12 k-mesh, 99 bands, k·p interpolation between the k-points, spin-polarised): 4.3 min on 4 vCPUs (Intel Xeon)."]}}